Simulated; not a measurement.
{"material": "amorphous Ti₆₁Zn₃₉ oxide", "family": "optical oxide films and glasses", "design": {"base": "Ti", "second": "Zn", "second_percent": 39, "third": null, "third_percent": 0, "fourth": null, "fourth_percent": 0}, "nominal_atomic_percent": {"O": 61.69, "Ti": 23.37, "Zn": 14.94}, "method": "One cell of this glass, which learned potentials quenched from the melt and DFT then relaxed. One cell's values scatter about the glass's. Springs kept the hot anions from pairing. So fast a quench leaves more disorder than a real glass has, and the composition may really crystallise or unmix. VASP then calculated the cells in r²SCAN+rVV10 at one k-point, without spin. A cell counts as relaxed if no force is over 0.15 eV/Å. A learned potential proposes how the ions follow a strain or a field, and directions in which it slides are pinned. That can leave one cell's modulus a fifth too high. The moduli are Voigt's averages, an upper bound. Neighbours are counted within 1.32 times the cation's usual distance to its three nearest anions, and their means are over the cations. The mean bond length averages each kind of bond's median. The formation energy is from the elements' crystals and molecules, whose runs had their own cutoff and k-meshes, with no correction. The electrons' responses are plain r²SCAN's. The spectrum is of independent electrons on a finer mesh, with the empty bands raised by HSE06's shift. Tauc's line is fitted where α is 30,000 to 200,000 per cm, and no gap is given where it ends well below the cells' lowest transitions. The index is at 633 nm, from ε∞ in a finite field, with that spectrum's dispersion.", "check_against_measurements": {"summary": "Against measurements on dense films and bulk glasses of oxides and oxynitrides, this method's mean error, and its root-mean-square error in a change, were: density 1% low and 5% (45 cases); Young's modulus 18% low and 21% (29 cases); index 1% high and 3% (34 cases); dielectric constant κ 3% low and 37% (76 cases); Tauc gap 13% low and 23% (31 cases, and 1 with no value). Over amorphous materials of all sorts, they were 1% high and 2% for 50 bond lengths, and 1% high and 13% for 53 coordination numbers. No formation energy or thermal conductivity was compared.", "properties": {"density": {"bar": "met", "least_change_taken_as_resolved": "12%"}, "Young's modulus": {"bar": "missed, with an error in a change of 21% (23% among films), against a bar of 11% and 64% for predicting no change", "least_change_taken_as_resolved": "26%"}, "refractive index": {"bar": "missed, with an error in a change of 4.1% among films, against a bar of 3.5% and 19% for predicting no change", "least_change_taken_as_resolved": "7%"}, "dielectric constant κ": {"bar": "missed, with an error in a change of 37% (45% among films), against a bar of 15% and 90% for predicting no change", "least_change_taken_as_resolved": "57%"}, "Tauc gap": {"bar": "missed, with an error in a change of 23%, against a bar of 9% and 39% for predicting no change", "least_change_taken_as_resolved": "26%"}, "mean bond length": {"bar": "missed, with an error in a change of 2.7% among films, against a bar of 2% and 22% for predicting no change", "least_change_taken_as_resolved": "4%"}, "mean coordination number": {"bar": "missed, with an error in a change of 13% (15% among films), against a bar of 10% and 69% for predicting no change", "least_change_taken_as_resolved": "17%"}}}, "atoms_in_the_cell": {"O": 61, "Ti": 23, "Zn": 15}, "density_g_per_cm3": 4.507, "youngs_modulus_gpa": 125.121, "mean_coordination": 5.158, "mean_bond_length_angstrom": 1.961, "formation_energy_ev_per_atom": -2.776, "bulk_modulus_gpa": 118.201, "shear_modulus_gpa": 47.266, "failures": [], "structure_from_the_learned_potential": {"cubic_cell_side_angstrom": 10.404, "positions_angstrom": {"O": [[2.931, 0.51, 7.386], [4.66, 8.892, 8.851], [1.236, 2.133, 9.146], [6.287, 1.52, 1.203], [9.402, 7.197, 8.391], [4.769, 2.019, 6.055], [6.264, 7.542, 5.041], [6.314, 1.608, 8.786], [4.162, 0.999, 9.801], [7.555, 9.397, 9.1], [3.798, 5.598, 4.877], [5.29, 6.727, 2.293], [5.813, 9.16, 0.888], [3.585, 8.546, 5.913], [8.66, 0.049, 1.871], [3.001, 8.081, 0.574], [7.335, 4.873, 7.611], [0.064, 6.972, 2.826], [8.87, 2.555, 9.544], [3.752, 2.826, 3.543], [5.523, 10.237, 6.776], [8.58, 2.811, 2.335], [6.33, 4.077, 10.202], [9.187, 4.041, 4.811], [6.204, 4.335, 2.313], [10.251, 9.906, 9.378], [1.038, 4.396, 3.391], [3.542, 0.276, 1.667], [8.576, 6.547, 5.473], [2.094, 0.18, 4.609], [7.483, 6.545, 0.43], [9.679, 9.062, 4.302], [4.453, 5.96, 10.033], [6.182, 7.093, 7.625], [7.884, 8.054, 2.853], [7.971, 8.999, 6.659], [9.695, 1.489, 4.328], [2.162, 10.071, 9.796], [7.304, 10.242, 4.362], [10.026, 4.043, 7.512], [2.985, 8.084, 3.372], [0.759, 6.106, 5.602], [2.41, 3.779, 6.304], [3.115, 5.364, 1.929], [6.371, 4.656, 5.028], [4.334, 3.137, 8.512], [0.999, 6.66, 0.52], [4.507, 10.3, 3.979], [1.665, 4.672, 9.442], [1.677, 7.765, 8.825], [0.432, 1.534, 6.764], [0.363, 9.445, 7.04], [1.033, 9.488, 1.962], [9.535, 8.173, 0.714], [6.717, 2.23, 3.888], [8.048, 2.055, 6.564], [8.671, 5.38, 2.719], [4.004, 3.315, 0.971], [3.103, 6.126, 7.729], [1.463, 2.402, 1.691], [9.613, 4.755, 0.197]], "Ti": [[7.418, 4.06, 3.522], [6.627, 7.665, 1.594], [9.441, 6.305, 1.137], [1.012, 8.63, 10.385], [4.837, 5.135, 1.215], [4.057, 9.505, 0.117], [2.618, 3.62, 2.448], [6.952, 5.98, 6.159], [8.165, 1.137, 3.284], [3.778, 10.286, 5.646], [2.489, 5.519, 6.103], [4.644, 1.473, 7.882], [1.168, 0.374, 8.141], [10.353, 3.554, 9.27], [9.61, 2.694, 6.094], [2.525, 6.259, 9.644], [9.714, 8.937, 2.462], [7.827, 8.51, 4.827], [9.245, 8.896, 8.107], [6.293, 8.911, 7.851], [2.679, 9.807, 3.044], [5.341, 2.452, 10.328], [10.134, 5.557, 4.088]], "Zn": [[3.234, 8.144, 7.705], [4.52, 7.294, 4.256], [5.035, 1.42, 2.83], [2.508, 3.431, 8.171], [0.018, 2.727, 2.908], [6.426, 5.827, 9.159], [8.007, 3.546, 0.656], [6.55, 1.188, 5.662], [2.024, 6.929, 2.232], [9.8, 5.96, 7.051], [4.477, 3.707, 5.155], [0.321, 10.356, 5.313], [2.358, 1.427, 0.313], [7.322, 0.065, 0.297], [7.468, 3.046, 8.187]]}}, "structure_relaxed_by_dft": {"cubic_cell_side_angstrom": 10.405, "positions_angstrom": {"O": [[2.938, 0.429, 7.423], [4.682, 8.971, 8.841], [1.276, 2.129, 9.11], [6.233, 1.587, 1.188], [9.421, 7.165, 8.401], [4.682, 1.908, 6.064], [6.266, 7.535, 5.064], [6.376, 1.493, 8.886], [4.115, 1.06, 9.813], [7.578, 9.322, 9.104], [3.787, 5.617, 4.9], [5.285, 6.828, 2.299], [5.811, 9.238, 0.866], [3.665, 8.611, 5.905], [8.62, 0.052, 1.842], [3.017, 8.097, 0.596], [7.394, 4.868, 7.593], [0.053, 6.958, 2.825], [8.916, 2.524, 9.534], [3.742, 2.831, 3.541], [5.578, 10.253, 6.797], [8.559, 2.807, 2.34], [6.41, 4.063, 10.147], [9.162, 4.019, 4.801], [6.171, 4.371, 2.312], [10.256, 9.889, 9.366], [1.03, 4.396, 3.412], [3.52, 0.294, 1.665], [8.558, 6.518, 5.445], [2.092, 0.208, 4.607], [7.471, 6.564, 0.438], [9.675, 9.049, 4.293], [4.453, 5.96, 10.057], [6.168, 7.058, 7.641], [7.874, 8.055, 2.852], [7.987, 8.965, 6.654], [9.691, 1.475, 4.311], [2.148, 10.072, 9.825], [7.298, 10.242, 4.37], [10.054, 4.001, 7.496], [2.944, 8.1, 3.406], [0.736, 6.065, 5.621], [2.469, 3.763, 6.337], [3.125, 5.402, 2.026], [6.34, 4.612, 5.046], [4.487, 3.084, 8.451], [1.023, 6.66, 0.508], [4.502, 10.314, 3.948], [1.706, 4.661, 9.415], [1.707, 7.79, 8.826], [0.415, 1.504, 6.759], [0.374, 9.42, 7.027], [1.014, 9.498, 1.963], [9.545, 8.159, 0.719], [6.705, 2.229, 3.882], [8.031, 2.054, 6.574], [8.658, 5.365, 2.712], [3.975, 3.388, 0.958], [3.118, 6.158, 7.717], [1.435, 2.451, 1.666], [9.632, 4.748, 0.185]], "Ti": [[7.391, 4.052, 3.524], [6.626, 7.739, 1.564], [9.421, 6.276, 1.132], [1.005, 8.619, 10.386], [4.817, 5.235, 1.293], [4.043, 9.53, 0.12], [2.614, 3.638, 2.451], [6.929, 5.953, 6.146], [8.155, 1.12, 3.27], [3.781, 10.386, 5.609], [2.481, 5.513, 6.115], [4.712, 1.303, 7.966], [1.175, 0.353, 8.136], [10.39, 3.533, 9.248], [9.599, 2.667, 6.077], [2.54, 6.263, 9.623], [9.691, 8.945, 2.44], [7.831, 8.502, 4.811], [9.261, 8.862, 8.095], [6.329, 8.873, 7.835], [2.66, 9.816, 3.041], [5.296, 2.553, 10.317], [10.122, 5.555, 4.092]], "Zn": [[3.258, 8.184, 7.68], [4.476, 7.378, 4.355], [5.021, 1.434, 2.787], [2.635, 3.398, 8.209], [0.004, 2.747, 2.904], [6.47, 5.825, 9.172], [8.042, 3.513, 0.645], [6.531, 1.207, 5.649], [2.005, 6.956, 2.235], [9.734, 5.903, 7.053], [4.414, 3.659, 5.214], [0.313, 10.343, 5.306], [2.299, 1.412, 0.339], [7.268, 0.187, 0.175], [7.452, 3.019, 8.213]]}}, "run_times": ["melt and quench on the learned potential PET-MAD-S 1.6 (with VASP's single points, to correct its pressure), 3 runs (99 atoms): 1,811 to 3,778 s each on 16 vCPUs (AMD EPYC, Intel Xeon).", "r²SCAN+rVV10 relaxation in VASP, 6 runs (99 to 102 atoms): 976 to 8,655 s each on 16 vCPUs (AMD EPYC, Intel Xeon).", "r²SCAN response to a field in VASP, 4 runs (99 to 102 atoms): 1,055 to 2,980 s each on 16 vCPUs (AMD EPYC, Intel Xeon).", "r²SCAN+rVV10 force constants in VASP, 4 runs (99 to 102 atoms): 1,540 to 4,517 s each on 16 vCPUs (AMD EPYC).", "r²SCAN+rVV10 elastic constants in VASP, 6 runs (99 to 102 atoms): 2,263 to 6,693 s each on 16 vCPUs (AMD EPYC, Intel Xeon).", "HSE06 levels in VASP, 4 runs (99 to 102 atoms): 394 to 535 s each on 16 vCPUs (AMD EPYC).", "r²SCAN optical spectrum in VASP, 4 runs (99 to 102 atoms): 1,049 to 2,016 s each on 16 vCPUs (AMD EPYC, Intel Xeon).", "melt and quench on the learned potential PET-MAD-S 1.6 (with VASP's single points, to correct its pressure), 3 runs (102 atoms): 6,049 to 7,636 s each on 4 vCPUs (AMD EPYC, Intel Xeon)."]}